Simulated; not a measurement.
{"formula": "Sc2CoCu", "space_group": "P4/mmm", "property": "optical response and colour of a metal", "method": {"name": "r²SCAN", "program": "dft", "known_error": "In our tests on 21 metals, its reflectance near 633 nm missed the measured one by 4 percentage points in the median, but by 19 to 28 in copper, TiN and AuAl₂, and in an earlier test by 38 in VN."}, "notes": ["The spectrum is that of independent particles, without local fields or spin–orbit coupling. The free electrons' damping isn't calculated, but taken as 0.1 eV. The transitions between bands are smeared by 0.1 eV, and their lifetimes, which would smooth peaks and dips, are left out.", "A reflectance is a flat surface's at normal incidence, and the colour is that of its mirror reflection in daylight. They and ε are means over polarisations. The film is free-standing and has that mean ε, and the sunlight is AM1.5G. The sphere is far smaller than the wavelength, and a value for a range is a mean over photon energy. The dip is the lowest clear local minimum from 390 to 750 nm, and its place is only rough.", "r²SCAN puts the filled d bands of Cu too high, so any transitions from them begin too low, in a true metal by some tenths of an eV. These are the figures of the magnetic order that is given, and can change much with that order. The plasma energy and colour can be far off if the moments are false.", "The lowest plasmon is taken as the first energy at which ε₁ rises through zero with an ε₂ under 2, or under 5 if that zero is sharp. The strongest peak of energy loss can lie far higher. Over 8 eV ε₁ often grazes zero, so the plasmon can be many eV wide, and another zero could have counted. Its energy hasn't been tested against measurement.", "The remaining notes are on the crystal's structure and ground state.", "r²SCAN puts the magnetic metals Cr, Fe and Co too low in energy beside many of their compounds, so one that has been made can seem unstable, most of all where that element is among its competing phases.", "r²SCAN can give a metal moments that are too large, or that the real one lacks, and can choose the wrong order."], "caution": "The crystal's structure or ground state is in some doubt; see the notes after the results.", "values": {"unscreened_plasma_energy_of_free_electrons_eV": 5.26, "least_unscreened_plasma_energy_over_polarisations_eV": 5.14, "polarisation_of_plasmon_and_onset": "none, as they are those of the mean ε", "lowest_plasmon_eV": 13.38, "interband_onset_eV": null, "reflectance_percent": {"450 nm": 42, "550 nm": 43, "633 nm": 47, "650 nm": 48}, "permittivity_at_633_nm": {"ε1": -0.03, "ε2": 13}, "dip_in_reflectance": {"wavelength_nm": 410, "reflectance_percent": 40}, "interband_ε2": {"0.5 eV": 34, "0.75 eV": 18, "1 eV": 12, "1.25 eV": 10, "1.5 eV": 11, "2 eV": 13, "3 eV": 10, "5 eV": 6.8}, "plasmonic_quality_−ε1/ε2_at_633_nm": 0.0, "colour_CIELAB": {"L*": 72, "a*": 3, "b*": 2, "C*": 3}, "sunlight_absorbed_by_an_opaque_piece_percent": 46, "daylight_through_a_10_nm_film_percent": 35, "width_of_hyperbolic_range_eV": 0.0, "absorption_of_a_small_sphere_in_water_um2_per_um3": {"400 to 700 nm": 19, "700 to 1350 nm": 9.4}, "mean_interband_ε2_from_800_to_2500_nm": 15}, "structure": {"cell": {"a": 4.494, "c": 3.239}, "sites": [["Sc", "2e", 0, 0.5, 0.5], ["Co", "1a", 0, 0, 0], ["Cu", "1c", 0.5, 0.5, 0]], "relaxed_in": "r²SCAN", "starting_structure": "a calculated one from the Alexandria database"}, "ground_state": {"method": "r²SCAN", "program": "dft", "energy_above_hull_meV_per_atom": 29, "magnetic_order": "ferromagnetic"}, "notes_on_the_results": {"notes": ["The free electrons' plasma energy is 5.26 eV (5.3 across c and 5.1 along c). The mean ε₁ first rises through zero at 1.50 eV, but with an ε₂ of 12 that is too damped to count as a plasmon. The lowest zero that is sharp, or has little loss, is the plasmon at 13.38 eV.", "Up to 8 eV, the mean ε₂ of the transitions between bands has local peaks of 15 at 1.8 eV and 7.3 at 5.8 eV. It is already over 1 at 0.3 eV, the lowest energy that is looked at, so no onset is given. A clear window, in which it stays under 1 just above the plasmon, is looked for only where the plasmon lies under 5 eV.", "At 633 nm, by axis, ε is −0.55 + 13i across c and 1.0 + 13i along c. Depending on the polarisation, it reflects 48% across c and 46% along c, a contrast of 2 points.", "Between 0.5 and 5 eV, a small sphere of it in water absorbs with its most prominent peak at 1.37 eV, where its cross-section for each volume is 13 μm² per μm³ and ε is −2.3 + 10i for the polarisation that absorbs most. By 5 eV that cross-section has risen further, to 78. The sphere's plasmon needs ε₁ near −3.5 and a small ε₂.", "From 1.77 eV to 2.08 eV, ε₁ is negative for one polarisation and positive for another, and that is the widest of several such stretches. But to count as hyperbolic it has to be larger in size than ε₂ in both, and no such range is 0.05 eV wide. Within that stretch it comes nearest at 1.88 eV, where ε is −0.91 + 14i across c and 1.3 + 14i along c.", "The remaining notes are on the crystal's structure and ground state.", "The crystal lies 29 meV per atom above another structure of this formula, one from Alexandria in space group P4/mmm too but with its atoms arranged differently."]}, "run_times": {"this_property": ["r²SCAN single point with independent-particle optics (4 atoms, 3,328 k-points, 832-point k-mesh for the optics, 67 bands, k·p interpolation between the k-points, spin-polarised): 49 s on 4 vCPUs (AMD EPYC)."]}}